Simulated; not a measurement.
{"formula": "Hf2Te", "space_group": "C2/m", "property": "surface energy and work function", "of": {"face": "(0 0 1)", "termination": "HfTe, with Te at 0.72 Å beneath it as cut"}, "method": {"name": "r²SCAN on a slab", "program": "dft", "known_error": "In our r²SCAN tests, work functions were 0.2 eV too low on average and up to 0.7 (37 faces of 16 crystals), and five elements' mean surface energies within 21% of measurement; compounds' are untested."}, "notes": ["The surface stress is rough: in our test on one face of a metal, it went from 0.8 to 1.9 N/m with the mesh and the thickness.", "The cut breaks 7.0 Hf–Hf (3.30 Å) and 7.0 Hf–Te (2.90 Å) bonds per nm², for the two new faces together.", "The slab is bare and stoichiometric. A learned potential (PET-OMat) chose its cut and starting positions, from which r²SCAN relaxed it. A reconstruction may have been missed, and no other thickness was tried.", "The values leave out spin–orbit coupling."], "caution": "The crystal's structure or ground state is in some doubt; see the notes after the results.", "values": {"surface_energy_J_per_m2": 0.61, "work_function_eV": 3.36, "tensile_surface_stress_averaged_over_directions_N_per_m": -0.4, "outer_atoms_move_out_from_slab_middle_A": {"Hf": -0.35, "Te": 0.0}}, "structure": {"cell": {"a": 15.245, "b": 3.751, "c": 10.094, "beta": 90.5}, "sites": [["Hf", "4i", 0.0882, 0, 0.4239], ["Hf", "4i", 0.2209, 0, 0.1267], ["Hf", "4i", 0.2502, 0, 0.6164], ["Hf", "4i", 0.4106, 0, 0.3425], ["Te", "4i", 0.1339, 0, 0.8699], ["Te", "4i", 0.4169, 0, 0.8007]], "relaxed_in": "r²SCAN", "starting_structure": "a calculated one from the Materials Project", "slab": {"atoms": 24, "thickness_A": 20.2, "surface_cell": {"a": 3.75, "b": 7.85, "gamma": 103.8}}}, "ground_state": {"method": "r²SCAN", "program": "dft", "energy_above_hull_meV_per_atom": 18, "magnetic_order": "none"}, "notes_on_the_results": {"notes": ["The remaining notes are on the crystal's structure and ground state.", "Learned potentials relaxed some other structures of this formula and put them higher, and DFT didn't calculate them, so one may still be lower."]}, "run_times": {"this_property": ["The learned potential PET-OMat, first guess at the structure, which DFT may not use (12 atoms): 8 s on 4 vCPUs (AMD EPYC).", "The learned potential PET-OMat, screening and relaxations of candidate slabs, 3 runs (at most 112 atoms): from 36 s (1 face) to 3.9 min (15 faces) on 16 vCPUs, summing to 5.2 min.", "r²SCAN relaxation in a fixed cell, 3 runs (24 atoms, cell with vacuum): from 64 s (40 k-points, 6 steps) to 95 s (50 k-points, 7 steps) on 16 vCPUs (AMD EPYC), summing to 3.8 min.", "r²SCAN single point, 6 runs: from 55 s (24 atoms, 90 k-points, cell with vacuum) to 2.5 min (12 atoms, 735 k-points) on 16 vCPUs, summing to 8.6 min.", "Together these used 4.7 vCPU-hours.", "These runs were for 3 cuts of its faces together."]}}